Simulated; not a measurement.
{"material": "amorphous Nd₂O₃ on 4H-SiC", "family": "amorphous insulators on GaN and silicon carbide", "design": {"channel": "4H-SiC", "host": "Nd", "guest": null, "share": 0.5, "nitrogen": 0}, "what": "one cell of amorphous Nd₂O₃", "formula": "Nd38O57", "method": "Quenched from the melt with the learned potential PET-MAD, which also gave the vibrations, and relaxed with its cell in r²SCAN (our DFT code). The gap with vibrations is from one snapshot, so its difference from the gap at rest is noisy. A gap is at Γ. It passes over one filled level for every 20 anions, and up to as many empty ones that are spread over fewer than ten atoms. The optical permittivity is from r²SCAN in VASP.", "check_against_measurements": {"summary": "Barriers for holes were compared with 18 photoemission values from three groups, mostly of simple oxides on GaN. A change of insulator within one group's values was 0.63 eV off, against 1.03 eV for predicting no change, but among the metal oxides alone it was hardly better than predicting no change. Barriers for electrons failed the same check (1.6 eV off, no better than no change), and oxynitrides, the interface's own dipole and the other properties are unchecked.", "properties": {"barrier for holes": {"bar": "missed, with an error in a change of 0.63 eV, where 0.5 was allowed and predicting no change gives 1.03", "least_change_taken_as_resolved": "0.65 eV"}}, "failed": {"barrier for electrons": "an error in a change of 1.63 eV, against a bar of 0.50 and 1.60 for predicting no change"}}, "known_limit": "Against 12 measured cases on GaN and SiC, ten of this method's conduction edges were within about 0.8 eV, as often high as low. MgO's was about 3 eV too low, and that of an oxide of Al and Ti 1.5 eV too high. So a change in the barrier for electrons between insulators was no better than predicting none. Where our DFT code holds a lanthanide's 4f shell in the core, it uses pslibrary's PAW files with an added f projector. That projector was set by agreement with VASP, so a repeat in VASP isn't wholly independent.", "caveats": ["The learned potential treated Nd as La. DFT has Nd with its 4f shell in the core, so the edges leave out any 4f levels.", "By our own rule, a cell is partly crystallised if its cations' strongest Bragg peak is over half a perfect crystal's. Glassy ones have 0.15 to 0.4 of it, and some lie between.", "The hybrid's gaps of these glasses can miss those of real films by about 2 eV either way. Silica's is 9.9 eV against a measured 8.9 (Afanas'ev and Stesmans, 2000), and MgO's barriers on GaN are 2.3 eV for holes and 0.1 for electrons, against a measured 1.2 and 2.8 (Supardan and colleagues, 2019)."], "quench_ps": 13.8, "partly_crystallised": false, "density_g_cm3": 6.546, "optical_permittivity_zz": 4.104, "gap_ev": {"r2scan": 3.714, "hse06": 4.649, "dielectric_dependent_pbe0": 5.322, "dielectric_dependent_pbe0_with_vibrations": 5.12}, "cations": {"Nd": {"anions_around": 6.079, "median_bond_angstrom": 2.391}}, "largest_force_left_ev_angstrom": 0.026, "structure_from_learned_potential": {"lattice_angstrom": [[11.98, 0.0, 0.0], [0.0, 11.98, 0.0], [0.0, 0.0, 11.98]], "sites_fractional": [["O", 0.1056, 0.0751, 0.5789], ["Nd", 0.6816, 0.7319, 0.1704], ["Nd", 0.8826, 0.4196, 0.7394], ["O", 0.33, 0.2483, 0.3589], ["Nd", 0.4095, 0.6508, 0.8633], ["Nd", 0.1183, 0.0295, 0.1973], ["O", 0.0742, 0.9415, 0.367], ["O", 0.2881, 0.5062, 0.7757], ["O", 0.788, 0.4561, 0.5578], ["O", 0.0144, 0.6453, 0.3709], ["Nd", 0.6244, 0.9166, 0.9166], ["O", 0.2938, 0.7905, 0.9608], ["Nd", 0.2255, 0.8741, 0.8049], ["O", 0.6128, 0.3938, 0.3974], ["Nd", 0.2012, 0.3191, 0.2052], ["Nd", 0.3919, 0.8665, 0.1211], ["Nd", 0.646, 0.2756, 0.9068], ["O", 0.8013, 0.6068, 0.7647], ["Nd", 0.1855, 0.2584, 0.4952], ["O", 0.5285, 0.2673, 0.0719], ["Nd", 0.9678, 0.4716, 0.4629], ["Nd", 0.1407, 0.6915, 0.0377], ["O", 0.479, 0.2195, 0.8257], ["O", 0.5209, 0.7282, 0.0566], ["O", 0.2928, 0.0594, 0.8098], ["O", 0.8045, 0.4094, 0.9265], ["O", 0.7795, 0.1033, 0.5286], ["O", 0.5903, 0.7327, 0.8379], ["Nd", 0.1898, 0.5997, 0.311], ["O", 0.2595, 0.7215, 0.4553], ["Nd", 0.9767, 0.6995, 0.7599], ["O", 0.6069, 0.7501, 0.516], ["O", 0.0862, 0.4772, 0.165], ["O", 0.3159, 0.0521, 0.1784], ["O", 0.6597, 0.5264, 0.1175], ["O", 0.8423, 0.9853, 0.3185], ["O", 0.0644, 0.8488, 0.137], ["O", 0.611, 0.9855, 0.7254], ["Nd", 0.4402, 0.0874, 0.335], ["Nd", 0.4404, 0.5608, 0.1354], ["Nd", 0.4241, 0.4166, 0.416], ["Nd", 0.3809, 0.1572, 0.9905], ["O", 0.2923, 0.5546, 0.0058], ["O", 0.2068, 0.2582, 0.0208], ["O", 0.9884, 0.2857, 0.5204], ["Nd", 0.6952, 0.2768, 0.5375], ["O", 0.0909, 0.1893, 0.3117], ["Nd", 0.918, 0.2133, 0.969], ["Nd", 0.4282, 0.3843, 0.7141], ["O", 0.5455, 0.4739, 0.8579], ["O", 0.5223, 0.6026, 0.3225], ["O", 0.8699, 0.6831, 0.1191], ["O", 0.0665, 0.8082, 0.8968], ["O", 0.3375, 0.7463, 0.7191], ["O", 0.0441, 0.5749, 0.908], ["Nd", 0.69, 0.5755, 0.9238], ["Nd", 0.2259, 0.6039, 0.615], ["O", 0.3736, 0.9931, 0.5012], ["O", 0.8043, 0.2694, 0.1292], ["O", 0.7582, 0.7551, 0.3431], ["Nd", 0.7541, 0.0741, 0.1677], ["O", 0.9744, 0.0635, 0.8453], ["O", 0.625, 0.1478, 0.3012], ["O", 0.8251, 0.4757, 0.3067], ["Nd", 0.8927, 0.4937, 0.1319], ["Nd", 0.1281, 0.1556, 0.7579], ["Nd", 0.4462, 0.0901, 0.6768], ["O", 0.9529, 0.0702, 0.0963], ["Nd", 0.7033, 0.9281, 0.4411], ["O", 0.1806, 0.4544, 0.4492], ["O", 0.1179, 0.7891, 0.6555], ["O", 0.5046, 0.2516, 0.5745], ["Nd", 0.6949, 0.5736, 0.4236], ["O", 0.7468, 0.1041, 0.9399], ["Nd", 0.6977, 0.7615, 0.6843], ["O", 0.3142, 0.7058, 0.2045], ["Nd", 0.9427, 0.7995, 0.2895], ["O", 0.8113, 0.8627, 0.8285], ["O", 0.3275, 0.459, 0.2502], ["O", 0.8143, 0.8846, 0.5876], ["O", 0.7556, 0.2574, 0.7302], ["Nd", 0.9568, 0.1017, 0.4423], ["Nd", 0.9237, 0.909, 0.9811], ["Nd", 0.6504, 0.3424, 0.2121], ["Nd", 0.8048, 0.0431, 0.7216], ["O", 0.5151, 0.8927, 0.2903], ["Nd", 0.1703, 0.4319, 0.9079], ["O", 0.7397, 0.8966, 0.0815], ["O", 0.4732, 0.9919, 0.9959], ["O", 0.0278, 0.31, 0.8309], ["O", 0.2684, 0.2663, 0.6698], ["Nd", 0.1898, 0.9021, 0.5127], ["O", 0.0249, 0.5426, 0.6453], ["Nd", 0.447, 0.7557, 0.4133], ["O", 0.4089, 0.5205, 0.5696]]}, "structure_after_r2scan": {"lattice_angstrom": [[11.708, -0.07, -0.415], [-0.07, 11.505, -0.144], [-0.415, -0.144, 12.056]], "sites_fractional": [["O", 0.1108, 0.0732, 0.5706], ["Nd", 0.6735, 0.7203, 0.1682], ["Nd", 0.8998, 0.4453, 0.7499], ["O", 0.3335, 0.2443, 0.3686], ["Nd", 0.4119, 0.6514, 0.8834], ["Nd", 0.1141, 0.0231, 0.1975], ["O", 0.0724, 0.9279, 0.3573], ["O", 0.2932, 0.5019, 0.7828], ["O", 0.8031, 0.4568, 0.5655], ["O", 0.0007, 0.6206, 0.322], ["Nd", 0.6219, 0.9389, 0.9186], ["O", 0.2852, 0.7967, 0.9673], ["Nd", 0.2201, 0.873, 0.8064], ["O", 0.6134, 0.3869, 0.4176], ["Nd", 0.2043, 0.3043, 0.2027], ["Nd", 0.3922, 0.8639, 0.1242], ["Nd", 0.6387, 0.3203, 0.9505], ["O", 0.7903, 0.6246, 0.7536], ["Nd", 0.1883, 0.2584, 0.4918], ["O", 0.4993, 0.3165, 0.0872], ["Nd", 0.9696, 0.4714, 0.4634], ["Nd", 0.1255, 0.6883, 0.0176], ["O", 0.4897, 0.223, 0.8438], ["O", 0.5018, 0.7099, 0.0705], ["O", 0.2939, 0.0592, 0.8172], ["O", 0.8189, 0.4224, 0.9335], ["O", 0.7834, 0.0903, 0.5277], ["O", 0.5889, 0.7432, 0.8625], ["Nd", 0.189, 0.5917, 0.3052], ["O", 0.2613, 0.713, 0.4597], ["Nd", 0.95, 0.7444, 0.7104], ["O", 0.6054, 0.744, 0.5078], ["O", 0.0863, 0.4564, 0.1548], ["O", 0.3098, 0.0512, 0.1839], ["O", 0.6601, 0.516, 0.1094], ["O", 0.8385, 0.9782, 0.309], ["O", 0.0496, 0.8433, 0.1199], ["O", 0.5992, 0.9785, 0.7206], ["Nd", 0.4465, 0.0859, 0.3342], ["Nd", 0.4455, 0.5256, 0.1329], ["Nd", 0.4274, 0.4166, 0.426], ["Nd", 0.3866, 0.1604, 0.991], ["O", 0.2894, 0.5585, 0.0153], ["O", 0.215, 0.2533, 0.0193], ["O", 0.9897, 0.2824, 0.5083], ["Nd", 0.7109, 0.2767, 0.5553], ["O", 0.0908, 0.183, 0.3142], ["Nd", 0.9097, 0.221, 0.9471], ["Nd", 0.4385, 0.389, 0.723], ["O", 0.5563, 0.4862, 0.8696], ["O", 0.5299, 0.5868, 0.3161], ["O", 0.8514, 0.6689, 0.0948], ["O", 0.0508, 0.8068, 0.8756], ["O", 0.3423, 0.7499, 0.7334], ["O", 0.0393, 0.556, 0.8948], ["Nd", 0.7242, 0.6048, 0.9257], ["Nd", 0.2291, 0.6083, 0.621], ["O", 0.3799, 0.9947, 0.4959], ["O", 0.7832, 0.2774, 0.1147], ["O", 0.7652, 0.7398, 0.3415], ["Nd", 0.7546, 0.0746, 0.1578], ["O", 0.974, 0.0608, 0.8335], ["O", 0.6272, 0.1509, 0.2863], ["O", 0.8128, 0.4582, 0.3159], ["Nd", 0.8891, 0.4817, 0.1472], ["Nd", 0.1279, 0.1539, 0.7483], ["Nd", 0.4395, 0.0984, 0.6761], ["O", 0.9559, 0.0841, 0.0877], ["Nd", 0.7098, 0.9095, 0.4347], ["O", 0.1785, 0.4579, 0.4555], ["O", 0.1222, 0.8046, 0.642], ["O", 0.5187, 0.2542, 0.5923], ["Nd", 0.6983, 0.5748, 0.4369], ["O", 0.747, 0.1027, 0.935], ["Nd", 0.6571, 0.7743, 0.6918], ["O", 0.3092, 0.726, 0.2299], ["Nd", 0.9375, 0.7942, 0.2656], ["O", 0.7964, 0.8672, 0.8251], ["O", 0.3245, 0.4543, 0.2575], ["O", 0.8161, 0.8573, 0.6003], ["O", 0.7873, 0.2569, 0.7392], ["Nd", 0.9582, 0.0951, 0.4371], ["Nd", 0.9212, 0.9171, 0.9705], ["Nd", 0.653, 0.3452, 0.2366], ["Nd", 0.7967, 0.0454, 0.7217], ["O", 0.5266, 0.8906, 0.2987], ["Nd", 0.1785, 0.4246, 0.9101], ["O", 0.7435, 0.8879, 0.076], ["O", 0.5018, 0.0096, 0.0408], ["O", 0.0353, 0.3075, 0.8195], ["O", 0.2816, 0.2548, 0.6675], ["Nd", 0.1996, 0.9011, 0.5027], ["O", 0.0224, 0.567, 0.6339], ["Nd", 0.4402, 0.7468, 0.3951], ["O", 0.4134, 0.5202, 0.5811]]}, "run_times": ["r²SCAN and HSE06 on the channel's crystal in our DFT code (8 atoms): 8 s on 16 vCPUs (Intel Xeon).", "melt, quench and vibrations of the glass with PET-MAD, 6 runs (95 atoms): 1,860 to 2,078 s each on 4 vCPUs (AMD EPYC).", "r²SCAN relaxation of the glass in our DFT code, 6 runs (95 atoms): 143 to 691 s each on 16 vCPUs (AMD EPYC, Intel Xeon).", "levels of the glass in our DFT code, once with HSE06 and twice with dielectric-dependent PBE0, 6 runs (95 atoms): 255 to 420 s each on 16 vCPUs (AMD EPYC, Intel Xeon).", "melt and quench of the insulator on the channel with PET-MAD, 10 runs (265 atoms): 585 to 1,486 s each on 16 vCPUs (AMD EPYC).", "r²SCAN relaxation of the stack in our DFT code, 10 runs (361 atoms): 249 to 399 s each on 16 vCPUs (AMD EPYC, Intel Xeon)."]}